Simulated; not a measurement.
{"formula": "C4H2Cl2O3", "space_group": "P-1", "property": "spin–orbit splittings at the band edges", "method": {"name": "r²SCAN with spin–orbit coupling", "program": "dft", "known_error": "In our tests on 11 semiconductors with no atom heavier than tellurium, r²SCAN's split-off energies were typically 5% under the measured ones (in Carrier and Wei, arXiv:cond-mat/0403409), while its gaps are usually too narrow, and its spin splittings have had only one test against measurement (Sakano et al., arXiv:1205.3005)."}, "notes": ["The bands, and so the gap, were made self-consistent with spin–orbit coupling, with no atom moved.", "The crystal has an inversion, which with time reversal keeps every level twofold, so no band's spins are split.", "Coordinates of k are in the reciprocal axes of the conventional cell.", "The remaining notes are on the crystal's structure and ground state.", "In a crystal of molecules, the gap in r²SCAN+rVV10 was typically 35 to 45% narrower than by G₀W₀ in our tests."], "structure": {"cell": {"a": 6.135, "b": 7.886, "c": 12.243, "alpha": 99.79, "beta": 103.57, "gamma": 89.95}, "sites": [["C", "2i", 0.0085, 0.449, 0.1411], ["C", "2i", 0, 0.4826, 0.7377], ["C", "2i", 0.1733, 0.3804, 0.736], ["C", "2i", 0.2102, 0.9506, 0.145], ["C", "2i", 0.2898, 0.3735, 0.8546], ["C", "2i", 0.3262, 0.0196, 0.2637], ["C", "2i", 0.5006, 0.1199, 0.2624], ["C", "2i", 0.4906, 0.8751, 0.8586], ["H", "2i", -0.0054, 0.7674, 0.96], ["H", "2i", 0.1565, 0.4983, 0.1193], ["H", "2i", 0.3427, 0.9361, 0.8805], ["H", "2i", 0.5068, 0.2883, 0.0406], ["O", "2i", 0.0179, 0.7261, 0.8832], ["O", "2i", 0.0459, 0.8537, 0.1107], ["O", "2i", 0.1845, 0.472, 0.9249], ["O", "2i", 0.3163, 0.0117, 0.075], ["O", "2i", 0.4539, 0.2942, 0.8887], ["O", "2i", 0.4833, 0.2874, 0.1173], ["Cl", "2i", 0.1907, 0.4651, 0.3733], ["Cl", "2i", 0.2389, 0.9708, 0.376], ["Cl", "2i", 0.2585, 0.2719, 0.623], ["Cl", "2i", 0.3077, 0.7713, 0.6261]], "relaxed_in": "r²SCAN+rVV10", "starting_structure": "a measured one from the Crystallography Open Database"}, "values": {"r²SCAN_gap_without_the_coupling_eV": 3.72, "r²SCAN_gap_with_the_coupling_eV": 3.72, "valence_top_at": "near k = (0, 0.17, 0.17)", "conduction_bottom_at": "Γ", "valence_spin_splitting_meV": 0, "valence_spin_splitting_coefficient_α_eV_Å": 0, "conduction_spin_splitting_meV": 0, "conduction_spin_splitting_coefficient_α_eV_Å": 0}, "ground_state": {"method": "r²SCAN+rVV10", "program": "dft", "energy_above_hull_meV_per_atom": 232, "magnetic_order": "none"}, "notes_on_the_results": {"notes": ["Without the coupling, neither edge is a threefold level that lies clear of the other bands, so no split-off energy is given.", "The remaining notes are on the crystal's structure and ground state.", "Its volume ends 6% smaller than in the measured structure from which it began. The calculation leaves out thermal and zero-point expansion."]}, "run_times": {"this_property": ["r²SCAN single point, 2 runs (44 atoms): 6 s (20 k-points) and 24 s (72 k-points) on 16 vCPUs.", "r²SCAN single point with band energies, 2 runs (44 atoms, 20 k-points): 11 s (bands at 8 k-points) and 19 s (bands at 104 k-points) on 16 vCPUs.", "r²SCAN+SOC single point with band energies (44 atoms, 20 k-points, with a search for the band edges over many further k-points): 34 s on 16 vCPUs (Intel Xeon).", "Together these used 25 vCPU-minutes."]}}